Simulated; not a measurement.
{"series": "Capture at the (-2/-3) level of v_N in β-Si₃N₄, alone and with a neighbouring defect", "what_changes": "the neighbour", "about": "These values are gathered from the members' own records, and the series may have further members that aren't given here. A pair of members is compared in the methods that have both. The methods disagree on it if two put it in opposite orders, each by more than any stated margin, and it's otherwise too close to tell if one is within that margin. Signs are counted likewise. A percentage is null where the mean size is within the margin. Agreement between methods doesn't show that they're right.", "quantities": [{"quantity": "the level above the valence band, in eV", "methods_and_checks": ["DFT, in supercells of 120 to 224 sites, with the screened hybrid HSE06, r²SCAN with 1/ε∞ of exact exchange (DD-r²SCAN), the middle-range hybrid HISS and plain r²SCAN. Each has its own band edges and its own curves, along the line between the two charges' minima. A small v is a vacancy. HSE06's levels passed their lab check, missing 55 measured ones, mostly in Si, Ge and GaN, by 0.13 eV on average (10% of the gap), while HISS's and r²SCAN's failed it. HSE06's differences within a host missed by 0.14 eV, nearly their own mean size, its only three in oxides were about 0.4 eV too shallow, and no gate oxide or silicon nitride was checked."], "members": [{"member": "v_N", "note": "It lies on site 2 of N's 2 kinds (3 Si at a mean 1.74 Å in the crystal). Its own record has further notes.", "HSE06": 5.39, "DD-r²SCAN": 6.13, "HISS": 6.09, "r²SCAN": 4.81}, {"member": "v_N–v_Si", "note": "It lies on site 1 of N's 2 kinds (3 Si at a mean 1.73 Å in the crystal). -2 is never the stable charge.", "HSE06": 2.39, "DD-r²SCAN": 3.03, "HISS": 2.94, "r²SCAN": 1.9}, {"member": "v_N–H_i", "note": "It lies on site 2 of N's 2 kinds (3 Si at a mean 1.74 Å in the crystal).", "HSE06": 5.65, "DD-r²SCAN": 6.23, "HISS": 6.33, "r²SCAN": 4.94}, {"member": "C_N–v_N", "note": "It lies on site 2 of N's 2 kinds (3 Si at a mean 1.74 Å in the crystal) and site 2 of N's 2 kinds (3 Si at a mean 1.74 Å in the crystal). Its own record has further notes.", "HSE06": 5.6, "DD-r²SCAN": 6.17, "HISS": 6.25, "r²SCAN": 4.87}, {"member": "O_N–v_N", "note": "It lies on site 1 of N's 2 kinds (3 Si at a mean 1.73 Å in the crystal) and site 2 of N's 2 kinds (3 Si at a mean 1.74 Å in the crystal).", "HSE06": 5.12, "DD-r²SCAN": 5.62, "HISS": 5.71, "r²SCAN": 4.4}, {"member": "Mg_Si–v_N", "note": "It lies on site 2 of N's 2 kinds (3 Si at a mean 1.74 Å in the crystal). Its own record has further notes.", "HSE06": 4.84, "DD-r²SCAN": 5.57, "HISS": 5.49, "r²SCAN": 4.32}, {"member": "Si_N–v_N", "note": "It lies on site 2 of N's 2 kinds (3 Si at a mean 1.74 Å in the crystal) and site 2 of N's 2 kinds (3 Si at a mean 1.74 Å in the crystal).", "HSE06": 5.42, "DD-r²SCAN": 6.07, "HISS": 6.15, "r²SCAN": 4.72}, {"member": "Ti_Si–v_N", "note": "It lies on site 2 of N's 2 kinds (3 Si at a mean 1.74 Å in the crystal). Its own record has further notes.", "HSE06": 5.54, "DD-r²SCAN": 6.1, "HISS": 6.15, "r²SCAN": 4.89}, {"member": "Hf_Si–v_N", "note": "It lies on site 2 of N's 2 kinds (3 Si at a mean 1.74 Å in the crystal).", "HSE06": 5.47, "DD-r²SCAN": 6.19, "HISS": 6.24, "r²SCAN": 4.82}], "agreement": {"margin": 0.03, "all methods": {"on_each_member's_sign": {"agree": 9, "disagree": 0}, "on_each_pair's_order": {"agree": 29, "disagree": 2, "too_close_to_tell": 5}}, "DD-r²SCAN against HSE06": {"on_each_member's_sign": {"agree": 9, "disagree": 0}, "on_each_pair's_order": {"agree": 31, "disagree": 1, "too_close_to_tell": 4}, "mean_difference": 0.632, "mean_absolute_difference_as_percent_of_the_mean_size": 12.5, "mean_absolute_difference_in_changes_between_members_as_percent_of_their_mean_size": 11.3}, "HISS against HSE06": {"on_each_member's_sign": {"agree": 9, "disagree": 0}, "on_each_pair's_order": {"agree": 32, "disagree": 1, "too_close_to_tell": 3}, "mean_difference": 0.659, "mean_absolute_difference_as_percent_of_the_mean_size": 13.1, "mean_absolute_difference_in_changes_between_members_as_percent_of_their_mean_size": 9.3}, "r²SCAN against HSE06": {"on_each_member's_sign": {"agree": 9, "disagree": 0}, "on_each_pair's_order": {"agree": 33, "disagree": 0, "too_close_to_tell": 3}, "mean_difference": -0.639, "mean_absolute_difference_as_percent_of_the_mean_size": 12.7, "mean_absolute_difference_in_changes_between_members_as_percent_of_their_mean_size": 11.5}}}, {"quantity": "the mean of the two charges' relaxation energies, in eV", "methods_and_checks": ["DFT, in supercells of 120 to 224 sites, with the screened hybrid HSE06, r²SCAN with 1/ε∞ of exact exchange (DD-r²SCAN), the middle-range hybrid HISS and plain r²SCAN. Each has its own band edges and its own curves, along the line between the two charges' minima. A small v is a vacancy. These missed their lab check: 20 in HSE06, mostly in GaN, were too large by 0.17 eV on average (53% of their mean), as an offset and not a factor, though changes within a host were good to 28%."], "members": [{"member": "v_N", "note": "It lies on site 2 of N's 2 kinds (3 Si at a mean 1.74 Å in the crystal). Its own record has further notes.", "HSE06": 0.98, "DD-r²SCAN": 1.03, "HISS": 1.08, "r²SCAN": 0.93}, {"member": "v_N–v_Si", "note": "It lies on site 1 of N's 2 kinds (3 Si at a mean 1.73 Å in the crystal). -2 is never the stable charge.", "HSE06": 0.79, "DD-r²SCAN": 0.92, "HISS": 0.98, "r²SCAN": 0.6}, {"member": "v_N–H_i", "note": "It lies on site 2 of N's 2 kinds (3 Si at a mean 1.74 Å in the crystal).", "HSE06": 1.05, "DD-r²SCAN": 1.11, "HISS": 1.13, "r²SCAN": 1.01}, {"member": "C_N–v_N", "note": "It lies on site 2 of N's 2 kinds (3 Si at a mean 1.74 Å in the crystal) and site 2 of N's 2 kinds (3 Si at a mean 1.74 Å in the crystal). Its own record has further notes.", "HSE06": 0.85, "DD-r²SCAN": 0.92, "HISS": 0.93, "r²SCAN": 0.83}, {"member": "O_N–v_N", "note": "It lies on site 1 of N's 2 kinds (3 Si at a mean 1.73 Å in the crystal) and site 2 of N's 2 kinds (3 Si at a mean 1.74 Å in the crystal).", "HSE06": 1.01, "DD-r²SCAN": 1.03, "HISS": 1.04, "r²SCAN": 0.98}, {"member": "Mg_Si–v_N", "note": "It lies on site 2 of N's 2 kinds (3 Si at a mean 1.74 Å in the crystal). Its own record has further notes.", "HSE06": 0.8, "DD-r²SCAN": 0.85, "HISS": 0.87, "r²SCAN": 0.78}, {"member": "Si_N–v_N", "note": "It lies on site 2 of N's 2 kinds (3 Si at a mean 1.74 Å in the crystal) and site 2 of N's 2 kinds (3 Si at a mean 1.74 Å in the crystal).", "HSE06": 0.75, "DD-r²SCAN": 0.8, "HISS": 0.81, "r²SCAN": 0.74}, {"member": "Ti_Si–v_N", "note": "It lies on site 2 of N's 2 kinds (3 Si at a mean 1.74 Å in the crystal). Its own record has further notes.", "HSE06": 0.66, "DD-r²SCAN": 0.68, "HISS": 0.67, "r²SCAN": 0.66}, {"member": "Hf_Si–v_N", "note": "It lies on site 2 of N's 2 kinds (3 Si at a mean 1.74 Å in the crystal).", "HSE06": 0.93, "DD-r²SCAN": 0.94, "HISS": 0.98, "r²SCAN": 0.87}], "agreement": {"margin": 0.03, "all methods": {"on_each_member's_sign": {"agree": 9, "disagree": 0}, "on_each_pair's_order": {"agree": 28, "disagree": 5, "too_close_to_tell": 3}}, "DD-r²SCAN against HSE06": {"on_each_member's_sign": {"agree": 9, "disagree": 0}, "on_each_pair's_order": {"agree": 31, "disagree": 0, "too_close_to_tell": 5}, "mean_difference": 0.0511, "mean_absolute_difference_as_percent_of_the_mean_size": 5.9, "mean_absolute_difference_in_changes_between_members_as_percent_of_their_mean_size": 24.9}, "HISS against HSE06": {"on_each_member's_sign": {"agree": 9, "disagree": 0}, "on_each_pair's_order": {"agree": 32, "disagree": 1, "too_close_to_tell": 3}, "mean_difference": 0.0744, "mean_absolute_difference_as_percent_of_the_mean_size": 8.6, "mean_absolute_difference_in_changes_between_members_as_percent_of_their_mean_size": 35.4}, "r²SCAN against HSE06": {"on_each_member's_sign": {"agree": 9, "disagree": 0}, "on_each_pair's_order": {"agree": 31, "disagree": 2, "too_close_to_tell": 3}, "mean_difference": -0.0467, "mean_absolute_difference_as_percent_of_the_mean_size": 5.4, "mean_absolute_difference_in_changes_between_members_as_percent_of_their_mean_size": 34.7}}}, {"quantity": "the classical barrier to capturing an electron, in eV, where the level is in the gap and the curves give one under 2.5", "methods_and_checks": ["DFT, in supercells of 120 to 224 sites, with the screened hybrid HSE06, r²SCAN with 1/ε∞ of exact exchange (DD-r²SCAN), the middle-range hybrid HISS and plain r²SCAN. Each has its own band edges and its own curves, along the line between the two charges' minima. A small v is a vacancy. These missed their lab check: half of 16 in HSE06 were 0.12 to 2.3 eV where the measured activation energy is under 0.09, so a high one doesn't show that the real capture is slow."], "members": [{"member": "v_N", "note": "It lies on site 2 of N's 2 kinds (3 Si at a mean 1.74 Å in the crystal). Its own record has further notes.", "HSE06": 0.09, "DD-r²SCAN": 0.01, "HISS": 0.06}, {"member": "v_N–v_Si", "note": "It lies on site 1 of N's 2 kinds (3 Si at a mean 1.73 Å in the crystal). -2 is never the stable charge."}, {"member": "v_N–H_i", "note": "It lies on site 2 of N's 2 kinds (3 Si at a mean 1.74 Å in the crystal).", "DD-r²SCAN": 0.03}, {"member": "C_N–v_N", "note": "It lies on site 2 of N's 2 kinds (3 Si at a mean 1.74 Å in the crystal) and site 2 of N's 2 kinds (3 Si at a mean 1.74 Å in the crystal). Its own record has further notes.", "DD-r²SCAN": 0.0, "HISS": 0.08}, {"member": "O_N–v_N", "note": "It lies on site 1 of N's 2 kinds (3 Si at a mean 1.73 Å in the crystal) and site 2 of N's 2 kinds (3 Si at a mean 1.74 Å in the crystal).", "HSE06": 0.03, "DD-r²SCAN": 0.03, "HISS": 0.0, "r²SCAN": 0.04}, {"member": "Mg_Si–v_N", "note": "It lies on site 2 of N's 2 kinds (3 Si at a mean 1.74 Å in the crystal). Its own record has further notes.", "HSE06": 0.0, "DD-r²SCAN": 0.09, "HISS": 0.02, "r²SCAN": 0.0}, {"member": "Si_N–v_N", "note": "It lies on site 2 of N's 2 kinds (3 Si at a mean 1.74 Å in the crystal) and site 2 of N's 2 kinds (3 Si at a mean 1.74 Å in the crystal).", "HSE06": 0.05, "DD-r²SCAN": 0.0, "HISS": 0.03, "r²SCAN": 0.07}, {"member": "Ti_Si–v_N", "note": "It lies on site 2 of N's 2 kinds (3 Si at a mean 1.74 Å in the crystal). Its own record has further notes.", "HSE06": 0.07, "DD-r²SCAN": 0.02, "HISS": 0.01}, {"member": "Hf_Si–v_N", "note": "It lies on site 2 of N's 2 kinds (3 Si at a mean 1.74 Å in the crystal).", "HSE06": 0.09, "DD-r²SCAN": 0.0, "HISS": 0.05}]}]}